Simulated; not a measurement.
{"formula": "Na2BaNpBr8", "space_group": "P2/m", "property": "band gap", "method": {"name": "HSE06, without phonons or spin–orbit coupling", "program": "dft", "known_error": "We have no test on such magnets, and in our tests on four magnetic dioxides of actinides HSE06 missed the measured gap by 0.3 eV on average."}, "notes": ["Whether the gap is direct is judged in the zone of the magnetic cell, which is twice as large as the crystal's primitive cell and folds its bands.", "Spin–orbit coupling, which is left out, splits a partly filled f shell, and may change this gap markedly.", "The remaining notes are on the crystal's structure and ground state.", "A partly filled 5f shell has several states in r²SCAN, and a calculation can end in one that is up to 0.1 eV per atom above the lowest, with another gap and another ranking of the magnetic orders.", "The ground state's moments on neptunium are the spins alone, without the orbital moments that spin–orbit coupling brings. The real moments on neptunium, and their order, may be quite different, or they may vanish.", "r²SCAN puts the filled 5f levels of neptunium too high and the empty ones too low, so the real gap may be much wider than r²SCAN's, as it was by 1.5 to 2 eV in our tests of three dioxides.", "r²SCAN+rVV10 can choose the wrong magnetic order, or give one to a crystal that really has none."], "caution": "The crystal's structure or ground state is in some doubt; see the notes after the results.", "values": {"band_gap_eV": 2.06, "gap_type": "indirect, but nearly direct", "least_direct_gap_eV": 2.09, "band_gap_with_spin_orbit_eV": null}, "structure": {"cell": {"a": 6.696, "b": 9.182, "c": 6.821, "beta": 90.82}, "sites": [["Na", "2i", 0, 0.2411, 0], ["Ba", "1g", 0.5, 0, 0.5], ["Np", "1h", 0.5, 0.5, 0.5], ["Br", "2m", 0.237, 0, 0.1279], ["Br", "2n", 0.2569, 0.5, 0.1701], ["Br", "4o", 0.2565, 0.2854, 0.6539]], "relaxed_in": "r²SCAN+rVV10", "starting_structure": "a calculated one from the Alexandria database"}, "ground_state": {"method": "r²SCAN+rVV10", "program": "dft", "energy_above_hull_meV_per_atom": 70, "band_gap_eV": 1.09, "band_gap_with_spin_orbit_eV": 1.06, "magnetic_order": "antiferromagnetic", "kind_of_order_is_decided_in_this_method": false}, "notes_on_the_results": {"notes": ["HSE06 with spin–orbit coupling isn't set up here for magnets. The change that the coupling makes in r²SCAN+rVV10 would leave a gap of 2.02 eV, but what it does to this partly filled shell there needn't hold in HSE06.", "The remaining notes are on the crystal's structure and ground state.", "The magnetic order is undecided, since the lowest states are too close to rank with confidence.", "The gap depends on the order: in r²SCAN+rVV10 and on the same k-points, another state, with a net moment of 3.0 μB per formula unit, has a gap that is 0.07 eV narrower."]}, "run_times": {"this_property": ["HSE06 single point with band energies, 2 runs (24 atoms, 12 k-points, bands at 4 k-points, spin-polarised): 7.6 to 13 min each on 32 vCPUs (Intel Xeon).", "PBEsol+U single point, 2 runs (24 atoms, 5 k-points, spin-polarised): 30 to 58 s each on 4 vCPUs (Intel Xeon).", "PBEsol+U single point (24 atoms, 5 k-points, spin-polarised): 67 s on 16 vCPUs (Intel Xeon).", "PBEsol+U search for the lowest filling of the orbitals (24 atoms, 5 k-points, spin-polarised, light settings): 6.5 min on 4 vCPUs (Intel Xeon).", "Together these used 12 vCPU-hours."]}}